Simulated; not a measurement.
{"formula": "Mg4In4Sn", "space_group": "I4/mmm", "property": "orbital make-up of the electronic states", "method": {"name": "r²SCAN, with Löwdin's projections of the states", "program": "our DFT code", "known_error": "In our tests on 61 crystals, our DFT code and VASP agreed within 0.05 eV on a centre and 1 point on a share nine times in ten, but another choice of orbitals often changes a share by 10 to 60% of itself, and typically moves a centre by 0.1 eV, or by 0.3 for an early metal's d and 0.7 for a metal's p."}, "notes": ["Our DFT code projects the states on free atoms' orbitals, made orthogonal by Löwdin's method, and our own script averages over energy, so counts and shares are approximate.", "A shell's centre is the mean energy of the middle 80% of its filled states, over all its element's atoms, and its marks are the means around their 10% and 90% points. Its count includes its share of the bonds, so a formally empty shell has one too.", "Energies are from the Fermi level, and states are counted down to −17 eV. A shell may have gaps between its marks, so its centre is a mean and needn't be a level. Weight in a distant band can pull a mark far out, and the centre too.", "Densities of states are of both spins, and are converged to about 5%, except beside narrow peaks and in dips. Those at the Fermi level are averaged over about 0.1 eV, so beside a steep edge they take in its tail.", "The rest of the states lies in shells that aren't named, such as most elements' outer s, or in no orbital, as between the atoms. Most metals' empty p shells aren't projected on, so their neighbours' counts and shares take in part of that weight.", "These states are calculated without spin–orbit coupling, which would split In 5p and Sn 5p."], "values": {"filled_shells": {"In 5s": {"electrons_per_atom": 1.4, "centre_eV": -5.09, "lower_mark_eV": -8.6, "upper_mark_eV": -1.1}, "In 5p": {"electrons_per_atom": 2.4, "centre_eV": -3.25, "lower_mark_eV": -7.4, "upper_mark_eV": -0.6}, "Sn 5s": {"electrons_per_atom": 1.7, "centre_eV": -7.13, "lower_mark_eV": -9.4, "upper_mark_eV": -2.1}, "Sn 5p": {"electrons_per_atom": 3.3, "centre_eV": -3.18, "lower_mark_eV": -6.3, "upper_mark_eV": -0.8}}, "states_at_the_fermi_level_per_eV_per_atom": 0.36, "mean_states_per_eV_per_atom_in_ranges_from_the_fermi_level": {"−1.5 to 0 eV": 0.38, "−0.3 to 0 eV": 0.38, "0 to 0.3 eV": 0.36, "0 to 1.5 eV": 0.43}, "shares_at_the_fermi_level_percent": {"In 5p": 42, "In 5s": 17, "Sn 5p": 11, "Sn 5s": 2, "the rest": 27}, "states_at_the_fermi_level_per_eV_per_atom_of_its_element": {"In 5s": 0.14, "In 5p": 0.35, "Sn 5s": 0.061, "Sn 5p": 0.37}}, "structure": {"cell": {"a": 9.784, "c": 4.425}, "sites": [["Mg", "8h", 0.3343, 0.3343, 0], ["In", "8i", 0.3291, 0, 0], ["Sn", "2a", 0, 0, 0]], "relaxed_in": "r²SCAN", "starting_structure": "a calculated one from the Alexandria database"}, "ground_state": {"method": "r²SCAN", "program": "our DFT code", "energy_above_hull_meV_per_atom": 78, "magnetic_order": "none"}, "notes_on_the_results": {"notes": ["Within 1.5 eV of the Fermi level the density of states, per eV and atom and averaged over about 0.1 eV, is highest (0.48) at +1.30 eV. Within 1.5 eV of the Fermi level it is lowest (0.34) at −1.15 eV."]}, "run_times": {"this_property": ["Our DFT code, r²SCAN single point with density of states (9 atoms, 9×9×9 k-mesh, 16×16×16 k-mesh for the density of states): 33 s on 16 vCPUs (AMD EPYC)."]}}